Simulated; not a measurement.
{"material": "amorphous SiO₂/largely crystalline HfO₂ with an oxide layer of Lu", "family": "dipole layers between amorphous silica and largely crystalline hafnia", "design": {"dopant": "Lu", "codopant": null, "share": 50}, "added_cations_1e14_per_cm2": {"Lu": 7.26}, "method": "Learned potentials made this structure. NEP89 quenched the two films, and PET-MAD relaxed them, and then, with every mass set to 25 u, melted the middle of the stack at 5000 K, held it at 3200 K for 4.5 ps, cooled it to 1400 K in 9 ps and then to 100 K, and relaxed it. r²SCAN at 500 eV (PAW, Γ point, dipole correction) then relaxed it for up to 12 steps, towards 0.12 eV/Å. Atoms tagged 0 stayed where the potentials put them, and those tagged 2 moved as one body. The undoped stacks' and crystalline oxides' values were calculated beforehand in the DFT code, with the same PAW files. A threshold shift is the vacuum step of a blank, which is the same stack with a layer of HfO₂, less this stack's.", "check_against_measurements": "This method missed its check: for six elements, differences between mean shifts were 0.32 V off, where 0.25 was allowed and predicting no change gives 0.44. That supports a large change's direction, and not its size. The other quantities are unchecked. No measured shift was compared for Lu.", "limits": "There is no silicon channel, gate metal or fixed charge, and the layer was put at the interface by hand. The potentials have no explicit long-range electrostatics. PET-MAD's energies favour large dipoles more than r²SCAN's do, so it probably exaggerates differences between layers. The slab's free faces can set its gap. The melt's height is fixed by an assumed volume for each oxide, which the added thickness mostly repeats.", "note": "This is one small glass. Its step scatters from glass to glass by 0.6 to 1.2 V, depending on the layer, so only the mean of many is a prediction. A state's shares are as the DFT code divides it among the atoms, and another division would give other shares.", "zero_of_the_shifts": "The blank only adds HfO₂ to HfO₂, which should shift nothing, yet its vacuum step lies 0.26 ± 0.05 V from that of the stack with no layer, for an unknown cause. So the zero of these shifts is unsure by about that much, and those from the blank were mostly more negative than the measured ones. This layer's mean shift is negative from the blank and positive from the stack with no layer, so the calculation doesn't show which way it moves a threshold.", "threshold_shift_of_all_cells_V": {"mean": -0.252, "standard_error": 0.076, "cells": 128, "mean_from_the_stack_with_no_layer": 0.013}, "r2SCAN": {"vacuum_step_hafnia_less_silica_eV": -0.117, "slab_gap_eV": 3.924, "highest_filled_state_shares": {"O": 0.94, "Si": 0.0, "Hf": 0.06, "Lu": 0.0}, "lowest_empty_state_shares": {"O": 0.64, "Si": 0.1, "Hf": 0.08, "Lu": 0.18}, "threshold_shift_V": -1.579, "largest_force_left_eV_per_angstrom": 0.064, "dopants": {"Lu": {"effective_coordination_number": 5.03, "oxygen_bond_angstrom": 2.189, "share_of_its_oxygens_on_Si": 0.63, "share_of_its_oxygens_on_Hf": 0.43}}, "Si_O_Si_bridges": 40, "oxygens_on_one_Si": 17, "O_O_bonds": 0}, "structure_from_the_learned_potentials": {"cell_angstrom": [10.5, 10.5, 29.0], "elements": "O O O O O Si Si O O O O O O O Si O O Si O O O Si Si Si Si O O Si O O O Si O Si O O O O O O O Si O O O Si O Si O O Si Si O O Si O Si O O Si Si O O O Si O Si O O Si O Si O O O O Hf Hf O Hf Hf O O O O O O O O Hf O O Hf Hf O Hf O Hf Hf O O O Hf O Hf Hf O Hf O Hf O O O O Hf O Hf Hf O Hf O Hf O Hf O O O O O O O O O O O O O O O Hf Hf Hf O O Lu O O Lu O Lu Lu O O Lu Lu O Lu O O O O Lu O O", "tags": "00010000110000011110000101110100111110010010011010111110110100111001111021121221221111122221212221111121122211212212122211121112221211222121211211111111111111111111", "positions_angstrom": [[8.595, 2.858, 5.224], [7.49, 2.323, 7.534], [4.572, 2.184, 7.818], [4.94, 7.752, 17.801], [8.938, 7.068, 8.475], [7.246, 3.088, 6.125], [4.482, 1.883, 6.229], [7.182, 4.684, 6.407], [8.696, 8.935, 12.48], [5.154, 0.042, 9.311], [0.291, 10.341, 7.888], [3.583, 8.041, 5.772], [9.866, 8.601, 6.182], [5.073, 6.066, 6.336], [10.054, 2.414, 5.826], [0.102, 7.344, 11.587], [1.495, 5.502, 12.855], [4.547, 1.588, 9.306], [3.041, 0.898, 9.828], [5.875, 2.416, 5.545], [7.478, 7.368, 6.374], [3.532, 6.531, 6.376], [8.811, 2.454, 8.456], [3.928, 8.463, 11.858], [6.568, 6.095, 6.911], [8.91, 3.754, 9.362], [5.353, 0.235, 14.925], [3.976, 3.936, 10.944], [2.935, 6.519, 7.897], [3.617, 4.838, 9.68], [10.207, 0.818, 5.488], [3.209, 9.513, 6.36], [4.927, 4.734, 11.98], [10.142, 8.891, 11.748], [7.19, 7.006, 13.13], [2.75, 3.214, 11.657], [8.949, 1.136, 9.365], [2.65, 5.409, 5.562], [6.499, 6.269, 8.532], [4.997, 2.726, 10.337], [4.184, 0.282, 5.984], [2.167, 3.931, 6.103], [10.081, 4.662, 11.606], [8.343, 9.506, 8.001], [10.048, 2.59, 7.436], [7.687, 6.806, 9.532], [4.925, 1.649, 12.825], [9.527, 10.202, 8.898], [7.913, 5.669, 10.64], [0.786, 3.398, 5.4], [4.552, 7.799, 16.181], [10.155, 7.885, 16.112], [10.07, 9.489, 10.234], [3.254, 8.743, 10.421], [0.73, 5.87, 11.489], [2.064, 4.099, 7.738], [3.628, 9.882, 9.359], [3.944, 9.936, 12.565], [1.741, 9.798, 5.764], [8.677, 4.274, 10.858], [8.673, 8.107, 7.206], [3.147, 9.31, 7.962], [1.25, 5.721, 9.93], [3.185, 7.464, 12.836], [7.134, 8.301, 12.086], [3.262, 2.797, 5.699], [2.335, 5.307, 8.808], [7.431, 8.114, 10.45], [7.953, 3.235, 11.793], [5.228, 0.157, 13.322], [6.804, 5.683, 16.685], [0.245, 10.005, 6.298], [3.89, 2.636, 23.709], [2.456, 0.635, 14.477], [3.468, 2.676, 16.255], [1.449, 2.636, 23.77], [9.484, 0.867, 19.487], [2.598, 4.385, 23.344], [9.098, 7.885, 21.756], [0.404, 0.496, 14.36], [0.01, 6.134, 22.246], [9.139, 9.64, 23.706], [0.621, 2.458, 15.386], [4.862, 0.363, 17.836], [4.96, 4.705, 18.217], [2.556, 9.497, 19.69], [0.722, 9.683, 12.684], [9.138, 2.639, 23.708], [6.697, 2.637, 23.763], [2.597, 0.885, 23.343], [6.378, 0.888, 21.945], [6.053, 4.674, 14.381], [7.844, 4.387, 23.337], [3.578, 4.519, 19.628], [1.448, 9.633, 23.769], [0.011, 2.637, 22.24], [9.101, 0.893, 21.752], [1.387, 2.614, 17.295], [3.688, 0.655, 19.536], [7.531, 9.971, 16.91], [7.045, 2.687, 16.42], [9.023, 4.054, 14.663], [2.597, 7.884, 23.346], [2.369, 0.977, 17.867], [9.331, 7.733, 19.539], [5.26, 6.137, 22.236], [6.374, 4.388, 21.946], [7.845, 7.886, 23.338], [4.32, 2.573, 19.984], [6.535, 9.867, 18.509], [3.85, 0.888, 21.758], [0.044, 6.22, 20.123], [6.698, 6.138, 23.761], [3.891, 9.64, 23.715], [6.458, 6.182, 18.554], [3.849, 7.891, 21.759], [3.67, 7.899, 19.68], [7.847, 0.888, 23.335], [1.126, 0.886, 21.954], [0.013, 9.635, 22.239], [2.635, 6.311, 19.47], [9.953, 4.483, 19.336], [10.031, 7.873, 17.712], [5.26, 2.637, 22.237], [1.828, 3.843, 18.793], [10.203, 2.641, 20.124], [8.963, 0.858, 14.85], [1.124, 4.388, 21.958], [1.45, 6.134, 23.776], [3.893, 6.137, 23.712], [5.147, 6.247, 20.166], [6.698, 9.638, 23.764], [5.811, 7.981, 15.173], [10.104, 9.553, 20.045], [9.095, 4.393, 21.753], [3.846, 4.391, 21.756], [9.139, 6.136, 23.717], [5.104, 9.653, 20.109], [1.126, 7.881, 21.957], [3.66, 0.641, 16.159], [5.259, 9.638, 22.24], [8.937, 2.541, 16.126], [7.375, 8.036, 19.07], [6.376, 7.888, 21.947], [2.533, 1.243, 12.238], [3.389, 8.949, 16.001], [6.533, 9.805, 12.83], [6.223, 3.294, 12.829], [0.49, 9.173, 15.463], [7.913, 5.895, 14.938], [5.374, 3.897, 16.338], [3.795, 6.501, 15.467], [9.989, 3.906, 17.44], [2.047, 7.672, 14.65], [7.517, 9.571, 14.97], [7.586, 0.768, 19.351], [0.368, 3.789, 13.614], [8.694, 7.841, 15.415], [0.475, 6.613, 15.51], [5.407, 7.867, 11.782], [0.602, 1.839, 12.819], [5.079, 6.398, 13.519], [8.244, 5.531, 19.178], [10.093, 1.397, 17.63]]}, "structure_after_r2SCAN": {"cell_angstrom": [10.5, 10.5, 29.0], "elements": "O O O O O Si Si O O O O O O O Si O O Si O O O Si Si Si Si O O Si O O O Si O Si O O O O O O O Si O O O Si O Si O O Si Si O O Si O Si O O Si Si O O O Si O Si O O Si O Si O O O O Hf Hf O Hf Hf O O O O O O O O Hf O O Hf Hf O Hf O Hf Hf O O O Hf O Hf Hf O Hf O Hf O O O O Hf O Hf Hf O Hf O Hf O Hf O O O O O O O O O O O O O O O Hf Hf Hf O O Lu O O Lu O Lu Lu O O Lu Lu O Lu O O O O Lu O O", "tags": "00010000110000011110000101110100111110010010011010111110110100111001111021121221221111122221212221111121122211212212122211121112221211222121211211111111111111111111", "positions_angstrom": [[8.595, 2.858, 5.224], [7.49, 2.323, 7.534], [4.572, 2.184, 7.818], [4.896, 7.524, 17.725], [8.938, 7.068, 8.475], [7.246, 3.088, 6.125], [4.482, 1.883, 6.229], [7.182, 4.684, 6.407], [8.704, 8.888, 12.465], [5.178, 0.013, 9.285], [0.291, 10.341, 7.888], [3.583, 8.041, 5.772], [9.866, 8.601, 6.182], [5.073, 6.066, 6.336], [10.054, 2.414, 5.826], [0.046, 7.276, 11.55], [1.422, 5.5, 12.908], [4.555, 1.549, 9.292], [3.059, 0.849, 9.82], [5.875, 2.416, 5.545], [7.478, 7.368, 6.374], [3.532, 6.531, 6.376], [8.811, 2.454, 8.456], [3.945, 8.359, 11.813], [6.568, 6.095, 6.911], [8.906, 3.788, 9.306], [5.317, 0.077, 14.887], [3.973, 3.884, 10.933], [2.935, 6.519, 7.897], [3.615, 4.807, 9.676], [10.207, 0.818, 5.488], [3.209, 9.513, 6.36], [4.94, 4.643, 11.972], [10.133, 8.836, 11.71], [7.224, 6.952, 13.113], [2.736, 3.159, 11.633], [8.966, 1.142, 9.369], [2.65, 5.409, 5.562], [6.499, 6.269, 8.532], [5.001, 2.681, 10.326], [4.184, 0.282, 5.984], [2.167, 3.931, 6.103], [10.09, 4.587, 11.582], [8.343, 9.506, 8.001], [10.048, 2.59, 7.436], [7.693, 6.796, 9.528], [4.919, 1.551, 12.794], [9.527, 10.202, 8.898], [7.94, 5.668, 10.641], [0.786, 3.398, 5.4], [4.49, 7.613, 16.121], [10.143, 7.701, 16.069], [10.059, 9.442, 10.203], [3.298, 8.66, 10.368], [0.706, 5.82, 11.495], [2.064, 4.099, 7.738], [3.66, 9.841, 9.357], [3.936, 9.829, 12.523], [1.741, 9.798, 5.764], [8.679, 4.255, 10.82], [8.673, 8.107, 7.206], [3.147, 9.31, 7.962], [1.257, 5.695, 9.943], [3.201, 7.33, 12.749], [7.146, 8.242, 12.065], [3.262, 2.797, 5.699], [2.335, 5.307, 8.808], [7.433, 8.11, 10.425], [7.943, 3.175, 11.69], [5.211, 0.054, 13.288], [6.837, 5.483, 16.64], [0.245, 10.005, 6.298], [3.89, 2.382, 23.634], [2.444, 0.503, 14.421], [3.451, 2.48, 16.221], [1.449, 2.382, 23.694], [9.48, 0.621, 19.429], [2.598, 4.131, 23.268], [9.098, 7.631, 21.68], [0.399, 0.326, 14.315], [0.01, 5.88, 22.17], [9.139, 9.386, 23.63], [0.59, 2.288, 15.347], [4.84, 0.129, 17.771], [4.996, 4.464, 18.16], [2.543, 9.257, 19.628], [0.751, 9.608, 12.597], [9.138, 2.386, 23.632], [6.697, 2.383, 23.687], [2.597, 0.631, 23.268], [6.378, 0.634, 21.869], [6.079, 4.572, 14.328], [7.844, 4.133, 23.261], [3.591, 4.284, 19.554], [1.448, 9.38, 23.693], [0.011, 2.383, 22.164], [9.101, 0.639, 21.676], [1.358, 2.397, 17.265], [3.668, 0.41, 19.473], [7.511, 9.823, 16.847], [7.0, 2.475, 16.281], [8.977, 3.832, 14.593], [2.597, 7.63, 23.27], [2.338, 0.752, 17.805], [9.316, 7.478, 19.473], [5.259, 5.884, 22.16], [6.374, 4.134, 21.87], [7.845, 7.632, 23.262], [4.291, 2.327, 19.896], [6.534, 9.682, 18.457], [3.85, 0.634, 21.682], [0.064, 5.986, 20.05], [6.698, 5.884, 23.685], [3.891, 9.386, 23.639], [6.467, 5.986, 18.499], [3.849, 7.637, 21.683], [3.654, 7.66, 19.609], [7.847, 0.634, 23.259], [1.126, 0.632, 21.878], [0.013, 9.381, 22.163], [2.654, 6.066, 19.334], [9.957, 4.244, 19.311], [10.069, 7.711, 17.668], [5.26, 2.383, 22.161], [1.796, 3.625, 18.751], [10.22, 2.384, 20.052], [8.964, 0.655, 14.798], [1.124, 4.134, 21.882], [1.45, 5.881, 23.7], [3.893, 5.884, 23.636], [5.144, 6.006, 20.093], [6.698, 9.384, 23.688], [5.756, 7.825, 15.124], [10.078, 9.305, 19.978], [9.095, 4.139, 21.677], [3.846, 4.137, 21.68], [9.139, 5.882, 23.641], [5.098, 9.415, 20.03], [1.126, 7.627, 21.881], [3.629, 0.432, 16.126], [5.259, 9.384, 22.164], [8.906, 2.312, 16.085], [7.37, 7.843, 18.97], [6.375, 7.634, 21.871], [2.522, 1.164, 12.234], [3.326, 8.749, 15.917], [6.527, 9.739, 12.773], [6.26, 3.177, 12.807], [0.494, 8.936, 15.34], [7.951, 5.715, 14.914], [5.354, 3.722, 16.26], [3.77, 6.296, 15.388], [9.932, 3.662, 17.414], [1.988, 7.354, 14.545], [7.484, 9.382, 14.92], [7.585, 0.59, 19.282], [0.349, 3.661, 13.625], [8.662, 7.681, 15.421], [0.377, 6.366, 15.47], [5.432, 7.783, 11.748], [0.587, 1.734, 12.794], [5.116, 6.306, 13.492], [8.261, 5.369, 19.135], [10.074, 1.152, 17.555]]}, "run_times": ["melt and quench of 2 cells with the learned potential PET-MAD, 64 runs (164 atoms): 2,737 to 4,659 s each on 4 vCPUs (AMD EPYC, Intel Xeon).", "r²SCAN relaxation, 128 runs (164 atoms): 130 to 1,307 s each on 16 vCPUs (AMD EPYC, Intel Xeon).", "HSE06 single point, 4 runs (164 atoms): 473 to 563 s each on 16 vCPUs (AMD EPYC)."]}